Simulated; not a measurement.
{"formula": "ZrNiAu", "space_group": "I4mm", "property": "electric field gradients and quadrupole couplings", "method": {"name": "r²SCAN", "program": "our DFT code", "known_error": "These runs use's own PAW data, which differ from the ground state's."}, "notes": ["The gradients are for atoms at rest. Vzz is the tensor's principal value of largest size. A coupling is the size of eQVzz/h, for the isotope's tabulated quadrupole moment Q (Stone, IAEA, INDC(NDS)-0833, 2021).", "Spin–orbit coupling is left out, which can move the gradients at and beside Au. In our tests it moved some heavy elements' by next to nothing, and Bi's in Bi₂Se₃ by over half."], "caution": "Some of these results are doubtful; see the notes after them.", "structure": {"cell": {"a": 3.406, "c": 8.557}, "sites": [["Zr", "2a", 0, 0, 0], ["Ni", "2a", 0, 0, 0.3483], ["Au", "2a", 0, 0, 0.6777]], "relaxed_in": "r²SCAN", "starting_structure": "a calculated one, made by putting other elements into a structure from the Materials Project or the Crystallography Open Database and relaxing it with the learned potential PET-OMat"}, "values": {"sites": {"Zr": {"Vzz_1e21_V_per_m2": 0.6, "asymmetry": 0.0, "isotope": "91Zr", "quadrupole_coupling_size_MHz": 2.53, "highest_NQR_line_MHz": 0.76}, "Ni": {"Vzz_1e21_V_per_m2": -3.15, "asymmetry": 0.0, "isotope": "61Ni", "quadrupole_coupling_size_MHz": 12.3, "highest_NQR_line_MHz": 6.17}, "Au": {"Vzz_1e21_V_per_m2": -15.5, "asymmetry": 0.0, "Vzz_axis": "along c (along its bonds to Ni and Zr)", "isotope": "197Au", "quadrupole_coupling_size_MHz": 205, "highest_NQR_line_MHz": 102}}}, "ground_state": {"method": "r²SCAN", "program": "our DFT code", "energy_above_hull_meV_per_atom": 39, "magnetic_order": "none"}, "notes_on_the_results": {"notes": ["By Löwdin's projections in our DFT code, Au's d orbitals hold 9.54 electrons, and dxy + dx²−y² − (dxz + dyz)/2 − dz² is +0.05, with z along the axis of Vzz. These counts move charge from anions to cations, so they compare only between sites with like neighbours, and to about 0.03 electron. A positive imbalance makes Vzz more positive, but uneven p orbitals, which aren't counted, often outweigh it.", "The gradient at Au is less sure than the known error says. Those of linear gold(I) were 11 to 38% too small, and those of square-planar gold(III) up to 1.9 mm/s off, most of all where the measured one is near zero.", "The gradient at Ni is less sure than the known error says. In our repeats of gradients over 0.3 × 10²¹ V/m² that passed our other checks, our DFT code's and VASP's sizes differed by over a quarter at 17 of 48 sites of Ni, against 4% of the sites of most other elements.", "At Zr and Ni, a coarser mesh of k-points may change the gradient by up to a quarter, or by 0.04 × 10²¹ V/m² where it is small."]}, "run_times": {"this_property": ["Our DFT code, r²SCAN single point with electric field gradients (3 atoms, 21,952 k-points): 2.0 min on 4 vCPUs (Intel Xeon).", "Our DFT code, r²SCAN single point with electric field gradients on a coarser k-mesh as a check (3 atoms, 8,000 k-points): 24 s on 4 vCPUs (Intel Xeon).", "Our DFT code, r²SCAN single point (3 atoms, 4,608 k-points): 22 s on 4 vCPUs (AMD EPYC).", "Together these used 11 vCPU-minutes."]}}